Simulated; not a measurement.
{"formula": "In2VTe4", "space_group": "P-3m1", "property": "band gap", "method": {"name": "HSE06, without phonons or spin–orbit coupling, but for the values that name the coupling", "program": "dft", "known_error": "In our tests on 44 magnetic insulators of 3d metals, HSE06 missed the measured gap, mostly an edge of absorption, by 0.7 eV on average, and was usually too wide."}, "notes": ["Whether the gap is direct is judged in the zone of the magnetic cell, which is twice as large as the crystal's primitive cell and folds its bands.", "HSE06 can open a false gap in a magnetic chalcogenide, pnictide or intermetallic compound of V, Cr, Fe, Co or Ni that is really a metal, or make a real gap far too wide: in one of our tests three times the measured one.", "That is with the moments along c, and is only an estimate, since a magnet's band edges may be other states in the two methods.", "The remaining notes are on the crystal's structure and ground state.", "r²SCAN+rVV10 can choose the wrong magnetic order, or give one to a crystal that really has none."], "caution": "The crystal's structure or ground state is in some doubt; see the notes after the results.", "values": {"band_gap_eV": 1.13, "gap_type": "direct", "least_direct_gap_eV": 1.13, "band_gap_with_spin_orbit_eV": 1.12}, "structure": {"cell": {"a": 4.322, "c": 14.255}, "sites": [["In", "2d", "1/3", "2/3", 0.2863], ["V", "1a", 0, 0, 0], ["Te", "2d", "1/3", "2/3", 0.0948], ["Te", "2d", "1/3", "2/3", 0.6187]], "relaxed_in": "r²SCAN+rVV10", "starting_structure": "a calculated one, made by putting other elements into a structure from the Materials Project or the Crystallography Open Database and relaxing it with the learned potential PET-OMat"}, "ground_state": {"method": "r²SCAN+rVV10", "program": "dft", "energy_above_hull_meV_per_atom": 0, "band_gap_eV": 0.54, "band_gap_with_spin_orbit_eV": 0.52, "magnetic_order": "antiferromagnetic", "kind_of_order_is_decided_in_this_method": false}, "notes_on_the_results": {"notes": ["The gap with spin–orbit coupling is HSE06's, less the 0.01 eV that the coupling takes from the gap in r²SCAN+rVV10 on this structure.", "The remaining notes are on the crystal's structure and ground state.", "The magnetic order is undecided, since the lowest states are too close to rank with confidence.", "The gap depends on the order: in r²SCAN+rVV10 and on the same k-points, another state, with a net moment of 3.0 μB per formula unit, has a gap that is 0.20 eV narrower."]}, "run_times": {"this_property": ["HSE06 single point with band energies (14 atoms, 25 k-points, bands at 7 k-points, spin-polarised): 91 s on 16 vCPUs (Intel Xeon)."]}}